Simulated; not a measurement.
{"formula": "Na2TcF6", "space_group": "P-3m1", "property": "magnetic ordering temperature, exchange couplings and magnons", "method": {"name": "r²SCAN fit to collinear orders' energies, with a classical Monte Carlo", "program": "The DFT code and UppASD 6.0.2", "known_error": "On insulators in our tests, it came within a quarter of the measured ordering temperature for 8 of 17, and was mostly too high."}, "notes": ["These values belong to the calculated collinear order, which may well not be the real one, and another order would have others.", "The couplings are from the energies of collinear orders, with the relaxed crystal held. 14 runs were made, in cells of up to 36 atoms. The k-meshes have 24 to 48 points.", "The model leaves out anisotropy, which can hold a collinear order against a small gain.", "The Curie–Weiss temperature is much rougher than an ordering temperature, and can have the wrong sign where couplings compete.", "A coupling's neighbours are the number of such pairs that an atom of its first site has, on average.", "With the same couplings, quantum spins S would have mean-field and Curie–Weiss temperatures (S + 1)/S times as large as these classical ones.", "The remaining notes are on the crystal's structure and ground state.", "r²SCAN can choose the wrong magnetic order, or give one to a crystal that really has none."], "caution": "Some of these results are doubtful; see the notes after them.", "values": {"neel_temperature_K": null, "mean_field_temperature_K": null, "curie_weiss_temperature_K": -14, "model_keeps_the_order": false, "magnon_bandwidth_meV": null, "mean_spins_with_what_they_induce_μB": {"Tc": 3.0}, "chief_couplings": [{"pair": "Tc–Tc", "distance_Å": 4.33, "neighbours": 2, "spins": "opposed", "J_meV": -0.36}, {"pair": "Tc–Tc", "distance_Å": 5.54, "neighbours": 6, "spins": "67% opposed", "J_meV": -0.49}]}, "structure": {"cell": {"a": 5.543, "c": 4.332}, "sites": [["Na", "2d", "1/3", "2/3", 0.3456], ["Tc", "1a", 0, 0, 0], ["F", "6i", 0.1695, 0.8305, 0.7575]], "relaxed_in": "r²SCAN", "starting_structure": "a calculated one from the Materials Project"}, "ground_state": {"method": "r²SCAN", "program": "dft", "energy_above_hull_meV_per_atom": 85, "magnetic_order": "antiferromagnetic"}, "notes_on_the_results": {"notes": ["They are fitted to E = −Σ J e·e over pairs of unit vectors, so a positive J favours parallel spins. There are 4 couplings, out to 8.7 Å, which take in those of longer bonds. Of the couplings, 2 are too small to tell from none, and taken as none. The fit misses the energies by 0.00 meV per spin, where those energies span 2.7 meV per spin.", "All of one atom's couplings add up to: Tc +1.70 meV. In such a sum each counts as positive where it favours this order. In the model, parallel spins lie 2.7 meV per spin above this order, with the structure held.", "Cooled in UppASD, the model ends in a spiral or canted state, 0.25 meV per spin below this order. That gain is 22.5% of the cooled state's energy. In that state the Tc–Tc pairs at 5.54 Å that are parallel in this order have a mean cosine of −0.50, and the Tc–Tc pairs at 5.54 Å that are opposed in this order have a mean cosine of −0.50.", "In a classical Monte Carlo (UppASD) the cooled state orders at 4.8 K, against 8.5 K in mean field. Since that state isn't the collinear order that was calculated, neither of its temperatures is given as a value.", "The remaining notes are on the crystal's structure and ground state.", "The crystal lies 85 meV per atom above another structure of this formula, one from OQMD in space group P4_2/mnm.", "Without a U, the gap in r²SCAN of a compound with moments on an open d shell can be several times too narrow."]}, "run_times": {"this_property": ["r²SCAN single point, 6 runs (18 atoms, spin-polarised): from 13 s (48 k-points) to 20 s (40 k-points) on 4 vCPUs (AMD EPYC), summing to 98 s.", "r²SCAN single point, 8 runs (36 atoms, spin-polarised): from 6 s to 15 s (both of those: 24 k-points) on 16 vCPUs (AMD EPYC), summing to 86 s.", "UppASD, classical Heisenberg Monte Carlo temperature scan with the model's ground state (2 spins and 8 couplings per cell, supercells of some thousands of spins): 20 s on 16 vCPUs (Intel Xeon).", "Together these used 35 vCPU-minutes."]}}